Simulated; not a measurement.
{"formula": "CsAgSeBr6", "space_group": "P312", "property": "orbital make-up of the electronic states", "method": {"name": "r²SCAN+rVV10, with Löwdin's projections of the states", "program": "our DFT code", "known_error": "In our tests on 61 crystals, our DFT code and VASP agreed within 0.05 eV on a centre and 1 point on a share nine times in ten, but another choice of orbitals often changes a share by 10 to 60% of itself, and typically moves a centre by 0.1 eV, or by 0.3 for an early metal's d and 0.7 for a metal's p."}, "notes": ["Our DFT code projects the states on free atoms' orbitals, made orthogonal by Löwdin's method, and our own script averages over energy, so counts and shares are approximate.", "A shell's centre is the mean energy of the middle 80% of its filled states, over all its element's atoms, and its marks are the means around their 10% and 90% points. Its count includes its share of the bonds, so a formally empty shell has one too.", "Energies are from the valence-band top, and states are counted down to −12 eV, or −17 for Cs 5p, Se 4p and Br 4p. A shell may have gaps between its marks, so its centre is a mean and needn't be a level. Weight in a distant band can pull a mark far out, and the centre too.", "The shares of the highest filled and the lowest empty state are means over any states that are degenerate with them. Those within 0.3 eV can differ, since a flatter band nearby can outweigh that state.", "The rest of the states lies in shells that aren't named, such as most elements' outer s, or in no orbital, as between the atoms. Most metals' empty p shells aren't projected on, so their neighbours' counts and shares take in part of that weight.", "The empty d shell of Cs isn't projected on, so the other atoms' shares take in part of that weight.", "These states are calculated without spin–orbit coupling, which would split Br 4p, Cs 5p and Se 4p.", "The remaining notes are on the crystal's structure and ground state.", "r²SCAN+rVV10 puts Cu's and Ag's filled d levels too high, so such a compound's gap is typically 1 to 2 eV too narrow, and can close."], "structure": {"cell": {"a": 7.053, "c": 7.924}, "sites": [["Cs", "1a", 0, 0, 0], ["Ag", "1d", "1/3", "2/3", 0.5], ["Se", "1f", "2/3", "1/3", 0.5], ["Br", "6l", 0.3766, 0.0261, 0.69]], "relaxed_in": "r²SCAN+rVV10", "starting_structure": "a calculated one from the Alexandria database"}, "values": {"filled_shells": {"Cs 5p": {"electrons_per_atom": 6.0, "centre_eV": -7.55, "lower_mark_eV": -7.6, "upper_mark_eV": -7.4}, "Ag 4d": {"electrons_per_atom": 9.9, "centre_eV": -1.94, "lower_mark_eV": -3.1, "upper_mark_eV": -0.2}, "Se 4p": {"electrons_per_atom": 3.2, "centre_eV": null, "lower_mark_eV": null, "upper_mark_eV": -4.8}, "Br 4p": {"electrons_per_atom": 5.4, "centre_eV": -2.03, "lower_mark_eV": -4.4, "upper_mark_eV": -0.7}}, "shares_within_0.3_eV_of_the_valence_band_top_percent": {"Br 4p": 60, "Ag 4d": 38, "the rest": 2}, "shares_within_0.3_eV_of_the_conduction_band_bottom_percent": {"Br 4p": 49, "Se 4p": 43, "Ag 4d": 1, "the rest": 7}, "shares_of_the_highest_filled_state_percent": {"Br 4p": 61, "Ag 4d": 37, "the rest": 1}, "shares_of_the_lowest_empty_state_percent": {"Br 4p": 48, "Se 4p": 44, "the rest": 8}}, "ground_state": {"method": "r²SCAN+rVV10", "program": "our DFT code", "energy_above_hull_meV_per_atom": 101, "magnetic_order": "none"}, "notes_on_the_results": {"notes": ["Part of Se 4p lies far down, among the s bands, which pull its lower mark down to −11.4 eV, and can pull its centre too, which comes out at −5.58 eV, so neither is given as a value.", "The highest energy at which Cs 5p holds most of the states is −7.45 eV, and the next band begins 2.05 eV above that.", "The remaining notes are on the crystal's structure and ground state.", "The crystal's relaxation began in space group C2 with 9 atoms in the primitive cell, and ended within 0.03 Å of the higher symmetry of space group P312."]}, "run_times": {"this_property": ["Our DFT code, r²SCAN+rVV10 single point with density of states (9 atoms, 4×4×4 k-mesh, 567-point k-mesh for the density of states): 57 s on 16 vCPUs (Intel Xeon)."]}}